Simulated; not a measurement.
{"series": "Core levels after adsorption of fluorinating gases on fluorinated monoclinic HfO₂(001), with 7.6 bridging F per nm²", "what_changes": "the gas", "about": "These values are gathered from the members' own records, and the series may have further members that aren't given here. A pair of members is compared in the methods that have both. The methods disagree on it if two put it in opposite orders, each by more than any stated margin, and it's otherwise too close to tell if one is within that margin. Signs are counted likewise. A percentage is null where the mean size is within the margin. Agreement between methods doesn't show that they're right.", "quantities": [{"quantity": "shift of the named atom's line from the free molecule's, in eV", "methods_and_checks": ["Plane-wave PAW DFT in VASP 6.6.1, as the difference of total energies with and without a core hole, corrected on a surface for the hole's periodic images. Each functional takes the same structure, which r²SCAN+rVV10 in our DFT code relaxed, mostly from a learned potential's proposal. Each element's binding energies are tied to one measured line, so the functionals' agreement on their size shows little, and it's their changes between members that test them. The runs have a frozen core, and on our test molecules r²SCAN's 2p shifts of Al, Si, P and S were on average 6 to 7% larger than all-electron PySCF's, by up to 0.6 eV, and some metals' were off by as large a share or more. A small shift whose initial- and final-state parts nearly cancel can be off by a larger one. A member with unlike atoms of an element gives the sort that its note names. Unless the quantity names an element, that atom can be of another element from one member to the next, as the one that binds comes first. Outside metals each face has its own zero, its vacuum level, so a change of binding energy between faces includes that of their potentials, and spectra wouldn't show it as it stands. Members can differ in their site and coverage, and their own records have the known errors."], "members": [{"member": "NF3", "note": "1s of N in NF3, bonded to 3 F, and to Hf of the surface; counted from free NF3's N bonded to 3 F; its own record has a doubt; its sort is unchecked against measurements. Its energy was slow to settle, probably as electrons drifted into a level that the hole pulls down, so every functional's value may include some or all of that transfer.", "HSE06": -0.42, "PBEsol": -0.67}, {"member": "ClF3", "note": "1s of F in ClF3, bonded to Cl, and to Hf of the surface; counted from free ClF3's F bonded to Cl (the one at 692.35 eV in r²SCAN, 1.71 Å from its heavy neighbour); its own record has a doubt; its sort is unchecked against measurements. Its energy was slow to settle, probably as electrons drifted into a level that the hole pulls down, so every functional's value may include some or all of that transfer.", "HSE06": -0.66, "PBEsol": -0.85}]}, {"quantity": "F 1s binding energy from the clean face's vacuum level, in eV", "methods_and_checks": ["Plane-wave PAW DFT in VASP 6.6.1, as the difference of total energies with and without a core hole, corrected on a surface for the hole's periodic images. Each functional takes the same structure, which r²SCAN+rVV10 in our DFT code relaxed, mostly from a learned potential's proposal. Each element's binding energies are tied to one measured line, so the functionals' agreement on their size shows little, and it's their changes between members that test them. The runs have a frozen core, and on our test molecules r²SCAN's 2p shifts of Al, Si, P and S were on average 6 to 7% larger than all-electron PySCF's, by up to 0.6 eV, and some metals' were off by as large a share or more. A small shift whose initial- and final-state parts nearly cancel can be off by a larger one. A member with unlike atoms of an element gives the sort that its note names. Unless the quantity names an element, that atom can be of another element from one member to the next, as the one that binds comes first. Outside metals each face has its own zero, its vacuum level, so a change of binding energy between faces includes that of their potentials, and spectra wouldn't show it as it stands. Members can differ in their site and coverage, and their own records have the known errors."], "members": [{"member": "NF3", "note": "1s of F in NF3, bonded to N; its own record has a doubt; its sort is unchecked against measurements. Its energy was slow to settle, probably as electrons drifted into a level that the hole pulls down, so every functional's value may include some or all of that transfer.", "HSE06": 694.45, "PBEsol": 694.15}, {"member": "ClF3", "note": "1s of F in ClF3, bonded to Cl, and to Hf of the surface; its own record has a doubt; its sort is unchecked against measurements. Its energy was slow to settle, probably as electrons drifted into a level that the hole pulls down, so every functional's value may include some or all of that transfer.", "HSE06": 691.57, "PBEsol": 691.59}]}, {"quantity": "shift from the substrate's own line, of a surface atom that the species has changed, in eV", "methods_and_checks": ["Plane-wave PAW DFT in VASP 6.6.1, as the difference of total energies with and without a core hole, corrected on a surface for the hole's periodic images. Each functional takes the same structure, which r²SCAN+rVV10 in our DFT code relaxed, mostly from a learned potential's proposal. Each element's binding energies are tied to one measured line, so the functionals' agreement on their size shows little, and it's their changes between members that test them. The runs have a frozen core, and on our test molecules r²SCAN's 2p shifts of Al, Si, P and S were on average 6 to 7% larger than all-electron PySCF's, by up to 0.6 eV, and some metals' were off by as large a share or more. A small shift whose initial- and final-state parts nearly cancel can be off by a larger one. A member with unlike atoms of an element gives the sort that its note names. Unless the quantity names an element, that atom can be of another element from one member to the next, as the one that binds comes first. Outside metals each face has its own zero, its vacuum level, so a change of binding energy between faces includes that of their potentials, and spectra wouldn't show it as it stands. Members can differ in their site and coverage, and their own records have the known errors."], "members": [{"member": "NF3", "note": "4f7/2 of surface Hf bonded to 4 O and 2 F, and to N of the species; its sort is unchecked against measurements", "r²SCAN": 0.15, "HSE06": 0.17, "PBEsol": 0.15}, {"member": "ClF3", "note": "4f7/2 of surface Hf bonded to 4 O and 2 F, and to F of the species; its sort is unchecked against measurements", "r²SCAN": 0.22, "HSE06": 0.22, "PBEsol": 0.22}], "agreement": {"margin": 0.1, "all methods": {"on_each_member's_sign": {"agree": 2, "disagree": 0}, "on_each_pair's_order": {"agree": 0, "disagree": 0, "too_close_to_tell": 1}}, "HSE06 against r²SCAN": {"on_each_member's_sign": {"agree": 2, "disagree": 0}, "on_each_pair's_order": {"agree": 0, "disagree": 0, "too_close_to_tell": 1}, "mean_difference": 0.01, "mean_absolute_difference_as_percent_of_the_mean_size": 5.4, "mean_absolute_difference_in_changes_between_members_as_percent_of_their_mean_size": null}, "PBEsol against r²SCAN": {"on_each_member's_sign": {"agree": 2, "disagree": 0}, "on_each_pair's_order": {"agree": 0, "disagree": 0, "too_close_to_tell": 1}, "mean_difference": 0.0, "mean_absolute_difference_as_percent_of_the_mean_size": 0.0, "mean_absolute_difference_in_changes_between_members_as_percent_of_their_mean_size": null}}}]}